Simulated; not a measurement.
{"formula": "RbCdFe2Br8", "space_group": "C2/m", "property": "electric field gradients and quadrupole couplings", "method": {"name": "r²SCAN+U+rVV10 (U = 2.5 eV on Fe)", "program": "dft", "known_error": "In our tests on 74 crystals, none a known magnet or with a U, 83 quadrupole couplings lay typically 10% from the measured ones, but small ones can be far off, and in four salts with nearly degenerate d orbitals Fe's Mössbauer splittings were mostly 1.6 to 3 times too large."}, "notes": ["The gradients are for atoms at rest. Vzz is the tensor's principal value of largest size. A coupling is the size of eQVzz/h, for the isotope's tabulated quadrupole moment Q (Stone, IAEA, INDC(NDS)-0833, 2021). A site's number counts its element's sites in the structure's order.", "The gradients are those of the magnetic state, whose order, uneven filling of the orbitals or slight distortion can give a site a gradient or an asymmetry that the structure's symmetry forbids. Where it makes a site's atoms differ, the largest is given. An NQR line leaves out the hyperfine field of that order, which would split it.", "The remaining notes are on the crystal's structure and ground state.", "r²SCAN+U+rVV10 can choose the wrong magnetic order, or give one to a crystal that really has none."], "caution": "Some of these results are doubtful; see the notes after them.", "structure": {"cell": {"a": 10.877, "b": 7.553, "c": 9.698, "beta": 100.12}, "sites": [["Rb", "2a", 0, 0, 0], ["Cd", "2c", 0, 0, 0.5], ["Fe", "4i", 0.3949, 0, 0.7184], ["Br", "4i", 0.2519, 0, 0.4985], ["Br", "4i", 0.3163, 0, 0.9302], ["Br", "8j", 0.0359, 0.2505, 0.7133]], "relaxed_in": "r²SCAN+U+rVV10 (U = 2.5 eV on Fe)", "starting_structure": "a calculated one from the Alexandria database"}, "values": {"sites": {"Rb": {"Vzz_1e21_V_per_m2": -3.7, "asymmetry": 0.61, "isotope": "87Rb", "quadrupole_coupling_size_MHz": 12.0, "highest_NQR_line_MHz": 6.33}, "Cd": {"Vzz_1e21_V_per_m2": -1.71, "asymmetry": 0.02}, "Fe": {"Vzz_1e21_V_per_m2": 11.0, "asymmetry": 0.3}, "Br1": {"Vzz_1e21_V_per_m2": 17.0, "asymmetry": 0.58, "Vzz_axis": "at 25° to its shortest bond (to Fe)", "isotope": "79Br", "quadrupole_coupling_size_MHz": 127, "highest_NQR_line_MHz": 66.9}, "Br2": {"Vzz_1e21_V_per_m2": 19.5, "asymmetry": 0.17, "Vzz_axis": "towards a neighbouring Fe", "isotope": "79Br", "quadrupole_coupling_size_MHz": 146, "highest_NQR_line_MHz": 73.3}, "Br3": {"Vzz_1e21_V_per_m2": 20.6, "asymmetry": 0.59, "Vzz_axis": "at 26° to its shortest bond (to Fe)", "isotope": "79Br", "quadrupole_coupling_size_MHz": 154, "highest_NQR_line_MHz": 81.3}}}, "ground_state": {"method": "r²SCAN+U+rVV10", "program": "dft", "energy_above_hull_meV_per_atom": 94, "magnetic_order": "ferromagnetic", "kind_of_order_is_decided_in_this_method": false}, "notes_on_the_results": {"notes": ["By Löwdin's projections, Br1's p orbital along the axis of Vzz holds 1.77 electrons, and the two across it 1.88 each on average; Br2's p orbital along the axis of Vzz holds 1.75 electrons, and the two across it 1.92 each on average; Br3's p orbital along the axis of Vzz holds 1.77 electrons, and the two across it 1.91 each on average. These counts move charge from anions to cations, so they compare only between sites with like neighbours, and to about 0.03 electron. In our tests an imbalance of under 0.2 electron followed the gradient poorly.", "At Rb, Cd and Fe, a coarser mesh of k-points may change the gradient by up to a quarter, or by 0.04 × 10²¹ V/m² where it is small.", "The remaining notes are on the crystal's structure and ground state.", "The magnetic order is undecided, since the lowest states are too close to rank with confidence.", "The electrons with a U may settle in several states, and this is the lowest that a search found in this cell.", "The ground state's Fermi level lies about 0.2 eV above a gap of about 0.7 eV, with 1 electron between them for every 12 atoms, and about 0.2 eV below a gap of about 1.3 eV, with 1 hole between them for every 12 atoms.", "The crystal comes out as a metal with its U, which suits insulators: a U favours moments, and an order of charges or orbitals that would open a gap can be missed."]}, "run_times": {"this_property": ["r²SCAN+U+rVV10 single point with electric field gradients, 2 runs (12 atoms, spin-polarised): 1.8 min (256 k-points) and 4.2 min (588 k-points) on 16 vCPUs (Intel Xeon).", "r²SCAN+U+rVV10 single point (12 atoms, 256 k-points, spin-polarised): 1.8 min on 16 vCPUs (Intel Xeon).", "Together these used 2.1 vCPU-hours."]}}